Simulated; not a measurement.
{"material": "amorphous La₃₆Ge₉Te₅₅ oxide", "nominal_atomic_percent": {"Ge": 3.19, "La": 12.77, "O": 64.54, "Te": 19.5}, "how_its_cells_were_made": "The learned potential PET-MAD-S 1.6 cooled 6 melts of about 100 atoms (starting temperature 3300 to 3900 K) at 72 to 86 K/ps, with its pressure corrected to DFT's, to 45% of their starting temperature, and then to 300 K in a few ps. VASP, in r²SCAN+rVV10 without spin, then relaxed each glass's atoms and volume at 0 K. Springs kept the hot anions from pairing. So fast a quench leaves more disorder than a real glass has, and the composition may really crystallise or unmix.", "cell": "Number 3 of 6. One cell's values scatter about the glass's.", "atoms_in_the_cell": {"Ge": 3, "La": 14, "O": 67, "Te": 20}, "structure": {"method": "A learned potential's quench, last relaxed in r²SCAN+rVV10 by our DFT code.", "cubic_cell_side_angstrom": 11.959, "positions_angstrom": {"Ge": [[8.28, 2.71, 7.12], [10.7, 3.69, 8.19], [2.5, 1.68, 4.85]], "La": [[5.59, 4.09, 9.6], [8.54, 0.62, 9.57], [10.76, 1.16, 5.5], [7.08, 5.66, 1.06], [3.57, 7.67, 7.33], [5.21, 11.71, 3.46], [2.01, 3.85, 8.12], [0.1, 7.2, 9.05], [1.65, 10.42, 4.73], [8.1, 6.41, 6.0], [3.44, 1.02, 10.79], [6.95, 1.67, 0.8], [4.79, 1.04, 7.21], [0.65, 1.66, 2.14]], "O": [[2.45, 6.65, 9.12], [5.86, 0.41, 10.87], [10.57, 0.5, 2.74], [8.04, 10.95, 11.27], [10.96, 2.94, 3.72], [3.22, 10.57, 2.63], [9.86, 2.94, 9.61], [0.67, 11.52, 6.84], [9.13, 4.94, 4.5], [3.05, 6.45, 1.28], [6.28, 9.45, 3.63], [6.75, 11.47, 8.27], [9.11, 8.49, 5.15], [11.16, 8.65, 0.89], [1.44, 2.52, 9.96], [9.07, 1.76, 11.74], [0.06, 8.43, 5.32], [11.77, 4.82, 8.99], [7.23, 6.91, 3.41], [3.45, 0.21, 5.11], [3.31, 4.88, 10.82], [3.12, 11.75, 8.47], [9.18, 4.24, 7.33], [11.8, 2.94, 7.06], [10.95, 10.72, 4.83], [2.82, 2.55, 6.34], [0.94, 0.91, 4.5], [11.57, 2.67, 0.15], [4.12, 2.47, 8.93], [6.82, 2.56, 8.04], [6.05, 6.27, 10.86], [7.19, 6.27, 8.34], [0.07, 9.31, 10.18], [2.32, 2.58, 0.42], [1.04, 6.84, 3.4], [1.78, 0.07, 0.57], [4.22, 4.99, 7.47], [8.86, 3.82, 1.87], [8.83, 10.97, 6.37], [4.51, 1.42, 1.73], [6.35, 11.2, 1.35], [0.58, 10.59, 2.56], [1.81, 9.27, 7.83], [8.27, 2.17, 5.44], [2.63, 2.61, 3.39], [5.5, 2.16, 4.98], [3.7, 9.1, 5.15], [10.31, 6.92, 10.74], [5.95, 3.76, 2.08], [6.35, 4.79, 5.68], [5.95, 7.81, 5.84], [1.06, 6.73, 11.29], [9.48, 1.52, 7.56], [10.29, 11.19, 9.53], [5.21, 8.17, 8.94], [4.98, 2.94, 11.69], [3.86, 6.35, 5.18], [9.11, 6.8, 1.34], [7.2, 1.25, 3.11], [7.63, 3.89, 11.26], [6.62, 8.15, 1.07], [1.37, 6.28, 6.7], [10.9, 11.17, 0.34], [10.6, 6.83, 6.93], [3.87, 10.68, 11.76], [0.96, 4.45, 1.77], [6.05, 11.3, 5.74]], "Te": [[1.08, 3.7, 11.42], [10.89, 6.83, 0.56], [11.89, 6.53, 5.53], [7.12, 10.3, 6.86], [6.79, 7.52, 9.65], [10.68, 10.67, 2.23], [4.96, 7.98, 4.27], [10.39, 9.88, 10.9], [7.68, 8.54, 2.56], [2.18, 5.54, 2.71], [4.13, 3.23, 1.45], [4.49, 4.6, 5.64], [6.19, 10.58, 11.54], [2.37, 10.3, 0.95], [10.34, 9.5, 6.12], [1.36, 10.98, 8.49], [10.21, 4.51, 3.05], [9.56, 3.53, 11.45], [7.02, 2.85, 4.1], [2.92, 6.71, 11.07]]}}, "density": {"method": "The volume that VASP's r²SCAN+rVV10 gave after the learned potential's quench.", "known_error": "It was 4% from the measured density (root mean square) in 45 oxide glasses and dense films.", "g_per_cm3": 5.62}, "thermal_conductivity": {"method": "Calculated by the harmonic theory of Allen and Feldman, in r²SCAN+rVV10 without spin, by our plane-wave PAW DFT code. That relaxed the cell's atoms again at its volume, to 0.003 eV/Å, and found its force constants by perturbation theory, at 500 eV and Γ. They were interpolated to 4×4×4 wavevectors, with the long-ranged forces of the Born charges. A mode's diffusivity sums its couplings to the others by the heat flux, and we gave that sum's delta function a Gaussian's standard deviation of 0.8 meV, which is four spacings of the lower half of the modes. The modes have Bose–Einstein statistics, and the structure is frozen at every temperature. Anharmonicity, the long free paths of sound waves, any electrons' heat and a film's interfaces are left out.", "known_error": "It usually reads low, and it failed its check on films. For about 55 bulk oxide glasses at room temperature, it gave a median 0.8 of the measured value, and 0.65 to 1.1 for eight in ten. About a quarter of those were measured as diffusivities, which we multiplied by our own heat capacities. For 19 oxide and nitride films the median was 0.8 too, but that range was 0.5 to 1.6, and it predicted the changes between one laboratory's films no better than assuming none. In–Zn and In–Ga–Zn oxides read 0.45 to 0.75, and no oxide of Hf or Zr could be checked. Other temperatures are nearly unchecked, and the cold values can be much lower still, as Si₃N₄'s was at 100 K.", "at_300_k_w_per_m_k": 0.51, "along_x_y_and_z_at_300_k_w_per_m_k": [0.547, 0.425, 0.559], "by_temperature_w_per_m_k": {"100 K": 0.312, "150 K": 0.393, "200 K": 0.446, "250 K": 0.484, "300 K": 0.51, "400 K": 0.544, "500 K": 0.563, "600 K": 0.574}}, "dielectric_response": {"method": "Perturbation theory in r²SCAN+rVV10 by our DFT code, on a shifted 2×2×2 mesh, with the ions' part from the harmonic modes at Γ. One soft mode can dominate that part in a cell.", "known_error": "These weren't themselves checked against measurements. In 356 oxide cells both constants were a median 2% above those of a method in VASP, whose static constant erred by about 25% against measured oxides. That one was 1.6 to 1.8 times too high for five of nine films with much La or Zr, and only 0.4 to 0.6 of the four highest measured constants, those of Nb₂O₅, SrTa₂O₆, LaLuO₃ and a bismuth borate.", "electronic_dielectric_constant": 4.07, "static_dielectric_constant": 18.4, "mean_born_charges_e": {"Ge": 3.46, "La": 4.31, "O": -2.17, "Te": 3.72}}, "run_times": ["r²SCAN+rVV10 relaxation, perturbation theory with a field and Allen–Feldman sums in our DFT code (104 atoms): 919 s on 16 vCPUs (AMD EPYC)."]}